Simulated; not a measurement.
{"formula": "Sn4PSe3", "space_group": "P2/c", "property": "plasma frequency and Fermi velocity", "method": {"name": "r²SCAN+rVV10", "program": "The DFT code and BoltzTraP2 26.3.1", "known_error": "In our tests on 28 metals, its plasma frequencies missed the measured ones by 13% in the median and were mostly too high, most of all in the magnets Fe and FeSn, at 1.7 and 2.6 times the measured."}, "notes": ["BoltzTraP2 interpolated the bands from 1148 irreducible k-points. The sums over the Fermi surface are at 300 K, without spin–orbit coupling. The plasma frequency is Drude's, unscreened. All electrons are taken to have one mean free path λ, which isn't calculated. Correlations that make electrons heavier are left out."], "structure": {"cell": {"a": 7.196, "b": 8.318, "c": 7.144, "beta": 109.7}, "sites": [["Sn", "4g", 0.2311, 0.1152, 0.004], ["Sn", "4g", 0.2464, 0.3644, 0.4888], ["P", "2e", 0, 0.1235, 0.25], ["Se", "2e", 0, 0.6259, 0.25], ["Se", "2f", 0.5, 0.375, 0.25], ["Se", "2f", 0.5, 0.8753, 0.25]], "relaxed_in": "r²SCAN+rVV10", "starting_structure": "a calculated one from the Alexandria database"}, "values": {"plasma_frequency_eV": 4.21, "rms_fermi_velocity_1e5_m_per_s": 7.38, "resistivity_times_mean_free_path_1e-16_ohm_m2": 21.7, "lowest_plasma_frequency_eV": 4.03, "highest_plasma_frequency_eV": 4.35, "resistivity_times_mean_free_path_along_best_axis_1e-16_ohm_m2": 20.5, "resistivity_times_mean_free_path_along_worst_axis_1e-16_ohm_m2": 23.8}, "ground_state": {"method": "r²SCAN+rVV10", "program": "dft", "energy_above_hull_meV_per_atom": 63, "magnetic_order": "none"}, "notes_on_the_results": {"notes": ["The plasma frequency is 4.35 eV at 3° from [101], 4.25 along b and 4.03 at 3° from [10−1], with a root mean square of 4.21. On their own k-mesh, these sums have 0.31 states per eV and atom at the Fermi level.", "The resistivity times λ is 20.5 × 10⁻¹⁶ Ω m² at 2° from [101], 20.9 along b and 23.8 at 2° from [10−1], with a harmonic mean of 21.7."]}, "run_times": {"this_property": ["r²SCAN+rVV10 single point with band energies, 7 runs (16 atoms, 120 k-points): from 16 s (bands at 63 k-points) to 2.8 min (bands at 1,148 k-points) on 16 vCPUs, summing to 7.3 min.", "BoltzTraP2, band interpolation and Boltzmann transport, 4 runs (16 atoms, 6 bands): from 4 s (63 irreducible k-points) to 9 s (1,148 irreducible k-points) on 4 vCPUs (AMD EPYC), summing to 22 s.", "Together these used 2.0 vCPU-hours."]}}